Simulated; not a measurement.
{"formula": "NbV2O6", "space_group": "P1", "property": "electric field gradients and quadrupole couplings", "method": {"name": "r²SCAN+U (U = 1 eV on V)", "program": "dft", "known_error": "In our tests on 74 crystals, none a known magnet or with a U, 83 quadrupole couplings lay typically 10% from the measured ones, but small ones can be far off, and in four salts with nearly degenerate d orbitals Fe's Mössbauer splittings were mostly 1.6 to 3 times too large."}, "notes": ["The gradients are for atoms at rest. Vzz is the tensor's principal value of largest size. A coupling is the size of eQVzz/h, for the isotope's tabulated quadrupole moment Q (Stone, IAEA, INDC(NDS)-0833, 2021). A site's number counts its element's sites in the structure's order.", "The gradients are those of the magnetic state, whose order, uneven filling of the orbitals or slight distortion can give a site a gradient or an asymmetry that the structure's symmetry forbids. Where it makes a site's atoms differ, the largest is given. An NQR line leaves out the hyperfine field of that order, which would split it.", "The remaining notes are on the crystal's structure and ground state.", "In our tests on oxides, the gap in r²SCAN with a U missed measured ones by 0.5 eV on average, and was about as often too wide as too narrow.", "r²SCAN+U can choose the wrong magnetic order, or give one to a crystal that really has none."], "caution": "Some of these results are doubtful; see the notes after them.", "values": {"sites": {"Nb": {"Vzz_1e21_V_per_m2": 12.1, "asymmetry": 0.49, "Vzz_axis": "at 58° to its shortest bond (to O)", "isotope": "93Nb", "quadrupole_coupling_size_MHz": 93.3, "highest_NQR_line_MHz": 15.3}, "V1": {"Vzz_1e21_V_per_m2": -5.19, "asymmetry": 0.4, "isotope": "51V", "quadrupole_coupling_size_MHz": 6.53, "highest_NQR_line_MHz": 1.38}, "V2": {"Vzz_1e21_V_per_m2": 5.7, "asymmetry": 0.52, "isotope": "51V", "quadrupole_coupling_size_MHz": 7.16, "highest_NQR_line_MHz": 1.49}, "O1": {"Vzz_1e21_V_per_m2": -3.46, "asymmetry": 0.68, "isotope": "17O", "quadrupole_coupling_size_MHz": 2.14, "highest_NQR_line_MHz": 0.598}, "O2": {"Vzz_1e21_V_per_m2": -2.95, "asymmetry": 0.81, "isotope": "17O", "quadrupole_coupling_size_MHz": 1.82, "highest_NQR_line_MHz": 0.498}, "O3": {"Vzz_1e21_V_per_m2": 3.22, "asymmetry": 0.42, "isotope": "17O", "quadrupole_coupling_size_MHz": 2.0, "highest_NQR_line_MHz": 0.58}, "O4": {"Vzz_1e21_V_per_m2": -1.79, "asymmetry": 0.88, "isotope": "17O", "quadrupole_coupling_size_MHz": 1.11, "highest_NQR_line_MHz": 0.298}, "O5": {"Vzz_1e21_V_per_m2": -1.95, "asymmetry": 0.98, "isotope": "17O", "quadrupole_coupling_size_MHz": 1.2, "highest_NQR_line_MHz": 0.32}, "O6": {"Vzz_1e21_V_per_m2": 3.26, "asymmetry": 0.58, "isotope": "17O", "quadrupole_coupling_size_MHz": 2.02, "highest_NQR_line_MHz": 0.573}}}, "structure": {"cell": {"a": 3.711, "b": 5.093, "c": 6.162, "alpha": 67.98, "beta": 78.98, "gamma": 73.45}, "sites": [["Nb", "1a", 0, 0, 0], ["V", "1a", 0.3406, 0.2133, 0.3736], ["V", "1a", 0.9688, 0.6927, 0.5639], ["O", "1a", 0.1274, 0.277, 0.6838], ["O", "1a", 0.1777, 0.6304, 0.2644], ["O", "1a", 0.4741, 0.1386, 0.0553], ["O", "1a", 0.4928, 0.7565, 0.5475], ["O", "1a", 0.892, 0.1128, 0.3434], ["O", "1a", 0.9295, 0.7655, 0.857]], "relaxed_in": "r²SCAN+U (U = 1 eV on V)", "starting_structure": "a calculated one from the Alexandria database"}, "ground_state": {"method": "r²SCAN+U", "program": "dft", "energy_above_hull_meV_per_atom": 67, "magnetic_order": "antiferromagnetic"}, "notes_on_the_results": {"notes": ["By Löwdin's projections, Nb's d orbitals hold 3.02 electrons, and dxy + dx²−y² − (dxz + dyz)/2 − dz² is +0.02, with z along the axis of Vzz. These counts move charge from anions to cations, so they compare only between sites with like neighbours, and to about 0.03 electron. A positive imbalance makes Vzz more positive, but uneven p orbitals, which aren't counted, often outweigh it.", "Where the asymmetry is near 1, Vzz's sign and axis say little.", "The remaining notes are on the crystal's structure and ground state.", "The electrons with a U may settle in several states, and this is the lowest that a search found in this cell."]}, "run_times": {"this_property": ["r²SCAN+U single point with electric field gradients (18 atoms, 240 k-points, spin-polarised): 48 s on 16 vCPUs (AMD EPYC).", "r²SCAN+U single point (18 atoms, 240 k-points, spin-polarised): 57 s on 16 vCPUs (AMD EPYC).", "Together these used 28 vCPU-minutes."]}}